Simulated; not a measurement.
{"formula": "SiO2", "space_group": "Cmcm", "property": "refractive index and optical absorption", "method": {"name": "r²SCAN by independent particles, moved to HSE06's gap, without excitons, local fields, phonons or spin–orbit coupling", "program": "dft", "known_error": "In our tests on 54 crystals with direct gaps over 1.2 eV, it missed the refractive index measured below the gap by 3% on average, while Abbe numbers were about a quarter too high, and absorption near the edge was often only half the measured."}, "notes": ["The onsets share the error of HSE06's gap. In our tests on 19 crystals other than halides to which it gave over 6 eV, HSE06 missed the measured gap, mostly an edge of absorption, by 0.65 eV on average, and was usually too narrow.", "The remaining notes are on the crystal's structure and ground state.", "The gap in r²SCAN is typically 20 to 30% too narrow, by our tests."], "caution": "The crystal's structure or ground state is in some doubt; see the notes after the results.", "structure": {"cell": {"a": 14.033, "b": 17.789, "c": 5.235}, "sites": [["Si", "4c", 0, 0.1221, 0.25], ["Si", "4c", 0, 0.7731, 0.25], ["Si", "8g", 0.2044, 0.0483, 0.25], ["Si", "8g", 0.2063, 0.7108, 0.25], ["O", "8d", 0.25, 0.25, 0], ["O", "8e", 0.2296, 0, 0], ["O", "8f", 0, 0.1743, 0.5002], ["O", "8g", 0.0923, 0.7197, 0.25], ["O", "8g", 0.0925, 0.0689, 0.25], ["O", "8g", 0.2312, 0.6229, 0.25]], "relaxed_in": "r²SCAN", "starting_structure": "a calculated one from the Materials Project"}, "values": {"refractive_index_at_long_wavelengths": 1.38, "electronic_permittivity": 1.91, "refractive_index_at_589_nm": 1.39, "birefringence_at_long_wavelengths": 0.001, "birefringence_at_589_nm": 0.001, "abbe_number": 87, "onset_of_direct_absorption_at_1_per_μm_eV": 9.17, "onset_above_band_gap_eV": 1.91, "onset_of_direct_absorption_at_10_per_μm_eV": 9.5, "direct_absorption_at_589_nm_per_μm": 0, "efficiency_of_an_ideal_solar_cell_0.5_μm_thick_by_direct_absorption_percent": 0.0}, "measured": ["Measured on SiO2 (phase not stated): electronic permittivity 2.3 (from n squared).", "Measured on SiO2 (amorphous): electronic permittivity 2.1.", "Measured on SiO2 (amorphous, fused silica): refractive index 1.55 (at 200 nm).", "Measured on SiO2 (quartz, P3121): refractive index 1.54 (natural).", "Measured on SiO2 (quartz, P3121): refractive index 1.553 (at 589.3 nm, 293 K).", "Measured on SiO2 (quartz, P3121): size of the birefringence 0.009 (amethyst quartz).", "Measured on SiO2 (quartz, P3121): size of the birefringence 0.0091 (single crystal, at 600 nm).", "Measured on SiO2 (phase not stated): size of the birefringence 0.009."], "ground_state": {"method": "r²SCAN", "program": "dft", "energy_above_hull_meV_per_atom": 20, "magnetic_order": "none"}, "notes_on_the_results": {"notes": ["Every transition is moved up by 1.09 eV, which makes the least direct gap 7.27 eV, as in HSE06. That is also its band gap, to within 0.02 eV.", "The transition across r²SCAN's least direct gap, at Γ, is forbidden or nearly so: its Kane energy 2|p|²/m is under 0.01 eV. The first transition at that point whose mean Kane energy is 1 eV or more lies 2.00 eV higher.", "Direct absorption that is under 1 per μm, but can still matter in a thick piece, begins at the least direct gap of 7.27 eV.", "Some polarisation reaches 1 per μm at 9.13 eV, and at 9.23 eV all of them do, a spread of 0.10 eV. By axis, it is first reached at 9.23 eV along a, 9.13 eV along b and 9.18 eV along c.", "Up to 14 eV, the mean ε₂, smoothed by 0.1 eV, has peaks of 2.1 at 11.7 eV and 1.8 at 13.3 eV.", "The remaining notes are on the crystal's structure and ground state.", "The crystal lies 20 meV per atom above another structure of this formula, a measured one (COD 9005017) in space group P3_221."]}, "run_times": {"this_property": ["HSE06 single point with band energies (36 atoms, 12 k-points, bands at 4 k-points): 27 s on 32 vCPUs (AMD EPYC).", "r²SCAN single point with independent-particle optics, 2 runs (36 atoms, 24 k-points): 40 s (1 k-point for the optics, 85 empty bands) and 16 min (138 empty bands, k·p interpolation between the k-points) on 4 vCPUs (AMD EPYC).", "Together these used 79 vCPU-minutes."]}}